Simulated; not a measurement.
{"formula": "Na2GeOsO6", "space_group": "P1", "property": "electric field gradients and quadrupole couplings", "method": {"name": "r²SCAN", "program": "dft", "known_error": "These runs use the DFT code's usual PAW data, as the ground state did."}, "notes": ["The gradients are for atoms at rest. Vzz is the tensor's principal value of largest size. A coupling is the size of eQVzz/h, for the isotope's tabulated quadrupole moment Q (Stone, IAEA, INDC(NDS)-0833, 2021). A site's number counts its element's sites in the structure's order.", "Spin–orbit coupling is left out, which can move the gradients at and beside Os. In our tests it moved some heavy elements' by next to nothing, and Bi's in Bi₂Se₃ by over half.", "We haven't compared a gradient at Os with measurement, so the known error doesn't cover it.", "The gradients are those of the magnetic state, whose order, uneven filling of the orbitals or slight distortion can give a site a gradient or an asymmetry that the structure's symmetry forbids. Where it makes a site's atoms differ, the largest is given. An NQR line leaves out the hyperfine field of that order, which would split it.", "The gradient at Os depends on how its open d shell is filled, which spin–orbit coupling, left out here, can change. In our tests on four salts of Fe with nearly degenerate d orbitals, the splittings were mostly 1.6 to 3 times too large.", "The remaining notes are on the crystal's structure and ground state.", "With spin–orbit coupling a gap in r²SCAN is usually too narrow, so it needn't be nearer the real one than the gap without.", "The magnetic orders were compared without spin–orbit coupling, which is strong on Os, and can change which is lowest.", "r²SCAN can choose the wrong magnetic order, or give one to a crystal that really has none."], "caution": "Some of these results are doubtful; see the notes after them.", "values": {"sites": {"Na1": {"Vzz_1e21_V_per_m2": -0.24, "asymmetry": 0.77, "isotope": "23Na", "quadrupole_coupling_size_MHz": 0.615, "highest_NQR_line_MHz": 0.336}, "Na2": {"Vzz_1e21_V_per_m2": 0.67, "asymmetry": 0.81, "isotope": "23Na", "quadrupole_coupling_size_MHz": 1.68, "highest_NQR_line_MHz": 0.929}, "Ge": {"Vzz_1e21_V_per_m2": -7.89, "asymmetry": 0.33, "isotope": "73Ge", "quadrupole_coupling_size_MHz": 37.4, "highest_NQR_line_MHz": 6.17}, "Os": {"Vzz_1e21_V_per_m2": -21.1, "asymmetry": 0.41, "Vzz_axis": "at 87° to its shortest bond (to O)", "isotope": "189Os", "quadrupole_coupling_size_MHz": 439, "highest_NQR_line_MHz": 226}, "O1": {"Vzz_1e21_V_per_m2": 6.16, "asymmetry": 0.63, "isotope": "17O", "quadrupole_coupling_size_MHz": 3.81, "highest_NQR_line_MHz": 1.07}, "O2": {"Vzz_1e21_V_per_m2": 7.55, "asymmetry": 0.69, "isotope": "17O", "quadrupole_coupling_size_MHz": 4.67, "highest_NQR_line_MHz": 1.3}, "O3": {"Vzz_1e21_V_per_m2": 6.09, "asymmetry": 0.35, "isotope": "17O", "quadrupole_coupling_size_MHz": 3.77, "highest_NQR_line_MHz": 1.11}, "O4": {"Vzz_1e21_V_per_m2": 6.71, "asymmetry": 0.75, "isotope": "17O", "quadrupole_coupling_size_MHz": 4.15, "highest_NQR_line_MHz": 1.14}, "O5": {"Vzz_1e21_V_per_m2": 7.12, "asymmetry": 0.6, "isotope": "17O", "quadrupole_coupling_size_MHz": 4.41, "highest_NQR_line_MHz": 1.24}, "O6": {"Vzz_1e21_V_per_m2": 4.21, "asymmetry": 0.39, "isotope": "17O", "quadrupole_coupling_size_MHz": 2.61, "highest_NQR_line_MHz": 0.761}}}, "structure": {"cell": {"a": 5.028, "b": 5.187, "c": 5.934, "alpha": 92.47, "beta": 113.29, "gamma": 118.81}, "sites": [["Na", "1a", 0, 0, 0], ["Na", "1a", 0.4233, 0.7039, 0.1548], ["Ge", "1a", 0.3887, 0.1872, 0.5981], ["Os", "1a", 0.0363, 0.5263, 0.5624], ["O", "1a", 0.1646, 0.3709, 0.365], ["O", "1a", 0.2329, 0.3147, 0.7832], ["O", "1a", 0.4577, 0.9167, 0.7786], ["O", "1a", 0.559, 0.1628, 0.3733], ["O", "1a", 0.8559, 0.5267, 0.7893], ["O", "1a", 0.9604, 0.7897, 0.3774]], "relaxed_in": "r²SCAN", "starting_structure": "a calculated one, made by putting other elements into a structure from the Materials Project or the Crystallography Open Database and relaxing it with the learned potential PET-OMat"}, "ground_state": {"method": "r²SCAN", "program": "dft", "energy_above_hull_meV_per_atom": 32, "magnetic_order": "antiferromagnetic"}, "notes_on_the_results": {"notes": ["By Löwdin's projections in the DFT code, Os's d orbitals hold 5.57 electrons, and dxy + dx²−y² − (dxz + dyz)/2 − dz² is −0.36, with z along the axis of Vzz. These counts move charge from anions to cations, so they compare only between sites with like neighbours, and to about 0.03 electron. A positive imbalance makes Vzz more positive, but uneven p orbitals, which aren't counted, often outweigh it.", "Where the asymmetry is near 1, Vzz's sign and axis say little.", "The remaining notes are on the crystal's structure and ground state.", "The crystal's relaxation began in space group R3 with 10 atoms in the primitive cell, and didn't keep that symmetry.", "Against the structure on which the magnetic orders were first compared, the lowest one's relaxation strains the crystal by up to 3.0% and shifts atoms by up to 0.09 Å.", "Without a U, the gap in r²SCAN of a compound with moments on an open d shell can be several times too narrow."]}, "run_times": {"this_property": ["r²SCAN single point with electric field gradients (20 atoms, 160 k-points, spin-polarised): 48 s on 16 vCPUs (Intel Xeon).", "r²SCAN single point (20 atoms, 160 k-points, spin-polarised): 41 s on 16 vCPUs (AMD EPYC).", "Together these used 24 vCPU-minutes."]}}